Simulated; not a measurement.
{"formula": "MoO3", "space_group": "Cmcm", "property": "core-level binding energy in X-ray photoemission", "of": {"line": "O 1s"}, "method": {"name": "HSE06 without the valence electrons' spin–orbit coupling, with a core electron taken out of one atom in a supercell of 72 atoms, and the valence electrons relaxed (ΔSCF)", "program": "dft", "known_error": "In our tests without moments, this calculation in HSE06 missed 25 measured lines of B to Ti by 0.45 eV on average, mostly on the low side."}, "notes": ["The hole leaves the supercell charged. The DFT code adds 0.31 eV for its periodic images, with the electrons' permittivity of 4.1 to 10.0 that it gives in r²SCAN.", "Counted from the valence band's top, an energy tells as much of that top as of the atom's charge, and a spectrum that is counted from the Fermi level would lie higher.", "The sites of O are numbered as the structure lists them, and a value without a site is the mean over its atoms.", "The energies are the calculation's own, with no measured line to set their scale. In the supercell, the DFT code's search for a lower state of the electrons was off. Satellites, vibrations and surfaces are left out."], "caution": "The crystal's structure or ground state is in some doubt; see the notes after the results.", "structure": {"cell": {"a": 3.744, "b": 14.083, "c": 3.725}, "sites": [["Mo", "4c", 0, 0.1058, 0.25], ["O", "4c", 0, 0.2239, 0.25], ["O", "4c", 0, 0.5847, 0.25], ["O", "4c", 0, 0.931, 0.25]], "relaxed_in": "r²SCAN+rVV10", "starting_structure": "a calculated one from the Materials Project"}, "values": {"binding_energy_from_the_valence_band_top_eV": 527.08, "binding_energy_from_the_valence_band_top_by_site_eV": {"O1": 527.55, "O2": 526.62, "O3": 527.06}, "counted_from": "the valence band's top"}, "ground_state": {"method": "r²SCAN+rVV10", "program": "dft", "energy_above_hull_meV_per_atom": 47, "magnetic_order": "none"}, "notes_on_the_results": {"notes": ["The same calculation in plain r²SCAN gives a mean of 528.37 eV. Part of that difference is the core's own, and alike in all of the element's crystals.", "The remaining notes are on the crystal's structure and ground state.", "The crystal lies 47 meV per atom above another structure of this formula, in space group P2_1/c.", "In r²SCAN+rVV10, a gap as narrow as this crystal's is often half the real one, or less."]}, "run_times": {"this_property": ["HSE06 single point (8 atoms, 72 k-points): 9 s on 16 vCPUs (AMD EPYC).", "r²SCAN DFPT permittivity and Born charges with their ground state (8 atoms, 336 k-points, 900-point k-mesh for the density and further k-points of its own for the field's response): 49 s on 16 vCPUs (AMD EPYC).", "pydefect, image-charge correction: 2 s on 4 vCPUs (AMD EPYC).", "HSE06 ΔSCF core-level binding energy from a ground state and a spin-polarised core-hole run, 3 runs (72 atoms, 8 k-points): 16 to 23 min each on 32 vCPUs (AMD EPYC), summing to 57 min.", "r²SCAN+rVV10 single point (8 atoms, 72 k-points): 6 s on 4 vCPUs (AMD EPYC).", "r²SCAN single point (8 atoms, 72 k-points): 6 s on 4 vCPUs (AMD EPYC).", "r²SCAN ΔSCF core-level binding energy from a ground state and a spin-polarised core-hole run, 3 runs (72 atoms, 8 k-points): 81 to 92 s each on 16 vCPUs (AMD EPYC), summing to 4.3 min.", "Together these used 32 vCPU-hours."]}}